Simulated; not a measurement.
{"formula": "Zr5TiIr6", "space_group": "C2/m", "property": "relaxed structure and formation energy", "method": {"name": "r²SCAN", "program": "our DFT code", "known_error": "On alloys and other crystals with few anions or none in our tests, it missed measured formation enthalpies by 0.05 eV per atom and volumes by 1.5% on average. Its competing phases and elements may have used any of our builds. Put on one zero, their energies agreed within 0.13 meV per atom in nine of ten, but about one magnetic run in fifty ended in another state."}, "notes": ["A learned potential took the relaxation's first steps, and DFT finished it. No distortion of lower symmetry was looked for, except any that an order of spins or orbitals brings, so the crystal may be unstable against one.", "The values with spin–orbit coupling rest on a further run, with no atom moved. All the others leave it out. In our tests on six compounds, our DFT code and VASP differed by 0.01 eV per atom on average in the coupling's effect on the formation energy.", "The hull is built from a list of measured and predicted phases of these elements, in the same method. Most of those were relaxed by a learned potential and then loosely by DFT, which in a few left the potential's cell as it was.", "In our tests the cohesive energies of 22 transition metals missed by 0.4 eV per atom on average, and a compound carries its elements' errors in proportion.", "The states at the Fermi level are averaged over about 0.1 eV.", "A label such as Zr1 counts that element's sites, in the structure's order.", "The formation energy is relative to ω-Zr (lower in r²SCAN than its usual form), ω-Ti (lower in r²SCAN than its usual form) and fcc Ir.", "Our list of phases has no other structure of this formula, so none was compared."], "structure": {"cell": {"a": 15.381, "b": 4.389, "c": 6.446, "beta": 102.08}, "sites": [["Zr", "2a", 0, 0, 0], ["Zr", "4i", 0.3261, 0, 0.4133], ["Zr", "4i", 0.3245, 0, 0.912], ["Ti", "2c", 0, 0, 0.5], ["Ir", "4i", 0.1413, 0, 0.3257], ["Ir", "4i", 0.1418, 0, 0.8159], ["Ir", "4i", 0.4998, 0, 0.2645]], "relaxed_in": "r²SCAN", "before_relaxation": {"source": "a guess, made by putting other elements into another crystal's structure, and relaxing or resizing it with learned potentials", "space_group": "C2/m", "cell": {"a": 15.238, "b": 4.4, "c": 6.534, "beta": 102.35}, "sites": [["Zr", "2a", 0, 0, 0], ["Zr", "4i", 0.3252, 0, 0.413], ["Zr", "4i", 0.3245, 0, 0.9122], ["Ti", "2c", 0, 0, 0.5], ["Ir", "4i", 0.1406, 0, 0.3268], ["Ir", "4i", 0.1411, 0, 0.8135], ["Ir", "4i", 0.4997, 0, 0.2661]]}}, "values": {"formation_energy_eV_per_atom": -0.982, "energy_above_hull_meV_per_atom": 4, "cohesive_energy_eV_per_atom": 7.3, "band_gap_eV": 0.0, "states_at_fermi_level_per_eV_per_atom": 0.34, "unenhanced_sommerfeld_coefficient_mJ_per_K2_per_mol_of_atoms": 0.8, "density_g_per_cm3": 12.93, "volume_Å3_per_atom": 17.73, "magnetic_order": "none", "formation_energy_with_spin_orbit_eV_per_atom": -0.97, "band_gap_with_spin_orbit_eV": 0.0, "states_at_fermi_level_with_spin_orbit_per_eV_per_atom": 0.35, "dimensions_of_bonding": 3, "is_polar": false, "nearest_neighbours_Å": {"Ti–Ir": 2.65, "Zr–Ir": 2.69}, "neighbours": {"Zr1": "8 Ir (4 at 2.69 and 4 at 2.78 Å), 2 Ti at 3.22 Å and 4 Zr at 3.43 Å", "Zr2": "7 Ir at 2.75 to 3.03 Å, 6 Zr at 3.22 to 3.56 Å and 2 Ti at 3.41 Å", "Zr3": "7 Ir (1 at 2.75, 4 at 2.79 and 2 at 3.14 Å) and 8 Zr at 3.22 to 3.54 Å", "Ti": "8 Ir (4 at 2.65 and 4 at 2.67 Å) and 6 Zr (2 at 3.22 and 4 at 3.41 Å)", "Ir1 and Ir2": "1 Ti at 2.65 Å, 6 Zr at 2.69 to 2.79 Å and 3 Ir at 3.06 to 3.16 Å", "Ir3": "2 Ti at 2.67 Å, 6 Zr at 2.78 to 3.14 Å and 5 Ir (1 at 3.03 and 4 at 3.06 Å)"}, "lowest_mixture_of_other_formulas": [{"formula": "ZrIr", "space_group": "Cmcm", "share_of_atoms": 0.5, "formation_energy_eV_per_atom": -0.972, "structure_is_from": "the Materials Project"}, {"formula": "Zr2TiIr3", "space_group": "Immm", "share_of_atoms": 0.5, "formation_energy_eV_per_atom": -0.999, "structure_is_by_analogy": true}], "energy_above_that_mixture_meV_per_atom": 4}, "notes_on_the_results": {"notes": ["The relaxed crystal is itself among the listed phases, one built by analogy with a form of Zr₅TiZn₆.", "No lower state came from starting with parallel spins."]}, "run_times": {"relaxation_and_ground_state": ["The learned potential PET-MAD, first guess at the structure, which DFT may not use (12 atoms): 9 s on 4 vCPUs (AMD EPYC).", "Our DFT code, r²SCAN single point, 2 runs (12 atoms): 20 s (196 k-points, light settings) and 29 s (48 k-points, spin-polarised) on 4 vCPUs (AMD EPYC).", "Our DFT code, r²SCAN single point, 3 runs (12 atoms): from 7 s (196 k-points, spin-polarised, light settings) to 16 s (540 k-points) on 16 vCPUs (AMD EPYC), summing to 36 s.", "Our DFT code, r²SCAN relaxation (12 atoms, 200 k-points, 6 steps): 15 s on 16 vCPUs (AMD EPYC).", "Our DFT code, r²SCAN single point with band energies (12 atoms, 225 k-points, bands at 315 k-points): 20 s on 16 vCPUs (AMD EPYC).", "Our DFT code, r²SCAN single point with density of states (12 atoms, 100 k-points, 800-point k-mesh for the density of states): 19 s on 16 vCPUs (AMD EPYC).", "Our DFT code, r²SCAN+SOC single point with density of states (12 atoms, 100 k-points, 800-point k-mesh for the density of states): 52 s on 16 vCPUs (AMD EPYC).", "Together these used 42 vCPU-minutes."]}}